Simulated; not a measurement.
{"step": "Al(CH3)2Cl* → Al(CH3)Cl* + CH3*", "face": "γ-TiAl(110)", "about": "Part of a network of reactions for the thermal atomic layer deposition of TiAl on itself. The slab was cut from the crystal at rev-vdW-DF2's lattice (a = 2.808, c = 4.064 Å), and is 8.4 Å thick, with its lowest 57% of atoms held and Al outermost. Its indices are those of the usual four-atom cell, whose a is √2 times that one. In rev-vdW-DF2 it had the lowest surface energy, by only 1 to 3%, of 8 endings of 5 low-index faces that aren't polar, each in its smallest cell, at chemical potentials midway between those of the film's equilibria with its two neighbouring solids. In rev-vdW-DF2's tests of this slab with Cl, CO and an adatom, a finer k-mesh than the energies' moved an energy of adsorption by up to 0.02 eV (1.3%), a wider cell (where the site was the same) by 0.02 eV (1.4%), and more held layers by 0.09 eV (6.0%), where the percentages are of those energies' mean size. The film is taken to be this form of the crystal, though it may grow in another, or be amorphous. The clean slab has no moment in rev-vdW-DF2, but r²SCAN+rVV10 has a magnetic state that is 5 meV an atom lower, which isn't used.", "method": "Plane-wave PAW DFT in our DFT code. rev-vdW-DF2 made the structures and vibrations, from starts that learned potentials proposed, and r²SCAN+rVV10, optB88-vdW and RPBE are single points on those structures. optB88-vdW is close kin to rev-vdW-DF2, so their agreement shows little, and RPBE has no dispersion, so it binds large fragments too weakly. A star marks what is adsorbed. Each fragment is alone in its cell on a clean face, where a film that grows is crowded and rough. Energies are electronic, with no zero-point energy unless they say so. The slab is Al48Ti36, with its lowest 48 atoms held, in a cell of 1.37 nm² by 25 Å, with a dipole correction. Its k-mesh is 2×2 shifted for structures and 3×3 for energies, which are extrapolated from a Gaussian smearing of 0.2 eV. Each energy had a search for lower electronic states. rev-vdW-DF2's also tested for a magnet, and the other methods have spin only where it found one. Wavenumbers are with the slab held still, so by the reduced mass the stretch of a bond to one of its atoms is too low, by up to about half where that atom is much the lighter. Reactants and products are each at their lowest found, and apart, from runs that aren't among those timed here. For a metal complex that any cycle doses, a whole silane, H2, O2, O3 and N2O, that is only among the forms in which it lands from the gas. Free molecules and solids were relaxed in rev-vdW-DF2 too, in cells and meshes of their own, and each method has one cutoff for them and the slab. Atoms count as bonded within 1.22 times the sum of their covalent radii plus 0.1 Å, and hollows of different stacking aren't told apart.", "search": "The learned potential PET-MAD began 18 scans and 40 guesses with the bonds half made, and refined the lowest, which it also tried at 24 other places. Another learned potential climbed from 32 copies of the lowest tops. DFT tried 2 of the lowest paths, and a lower one may exist. Moves between sites and conformers are taken to be faster than the step. One calculator jumped between all these structures, which is the likely cause of any warning on its trajectory's energy.", "known_errors": ["Against 15 barriers of small molecules on Ru, Rh, Ir and NiAl, derived from measurements (three are those of functionals that match molecular beams, one of them RPBE), the mean absolute error was 0.41 eV (46% of the mean size) in rev-vdW-DF2, 0.50 (55%) in r²SCAN+rVV10, 0.35 (39%) in optB88-vdW and 0.16 (18%) in RPBE. On average rev-vdW-DF2 put the 7 from the gas 0.56 eV (77%) too low, the 5 splittings on the surface 0.29 eV (31%) too low and the 3 recombinations 0.28 eV (22%) too high. In rev-vdW-DF2, 29 differences between them of over 0.2 eV (0.87 on average) were 58% off, and 86% had the right sign. So rev-vdW-DF2 missed our pass mark (0.2 eV and 25%, with differences under 50% off and 85% right in sign). RPBE met it. Trends between faces are barely tested. No measured case had a halogen, a precursor or a large ligand, or was on Mo or a silicide.", "In all 26 whole reactions that were checked against tabulated enthalpies (of metal halides, carbonyls and RuO₄), all four methods put the way from the gaseous precursor to the film too far uphill, by a mean 1.6 to 1.9 eV a molecule (47% to 57% of the mean size). Their spread doesn't show this error, and how it's shared among the steps is unknown.", "A random 162 steps were searched again on PET-MAD alone, about three times as hard and from another seed. In rev-vdW-DF2 its top was over 0.1 eV lower (about 14% of a typical barrier) in 24, and that much higher in 11. Only 10 of the lower ones were converged saddles that lead to the products, and those were at most 0.5 eV lower.", "As a test of the program alone, VASP made r²SCAN+rVV10 single points on the same structures for 1099 steps of smaller fragments without spin. Its barriers differed from our DFT code's by a mean 0.004 eV (0.6% of their mean size), and by at most 0.03."], "outcome": "The top is a saddle that was converged on DFT's forces, with a negative curvature along its mode. DFT relaxations from its two sides gave the structures before and after it. Those could stop at 0.05 eV/Å, so either may be a shelf and no true minimum.", "top_above_the_reactants_eV": {"rev-vdW-DF2": 0.08, "r²SCAN+rVV10": 0.11, "optB88-vdW": 0.08, "RPBE": 0.08, "range": "0.03 eV, of values near zero (0.03 eV without RPBE)"}, "top_above_the_free_molecule_eV": {"rev-vdW-DF2": -1.22, "r²SCAN+rVV10": -1.37, "optB88-vdW": -1.21, "RPBE": -0.42, "range": "0.95 eV, 90% of their mean size (0.16 eV without RPBE)", "signs": "agree"}, "reaction_energy_eV": {"rev-vdW-DF2": 0.01, "r²SCAN+rVV10": 0.09, "optB88-vdW": -0.01, "RPBE": -0.13, "range": "0.22 eV, of values near zero (0.10 eV without RPBE)", "signs": "differ, but only by RPBE's"}, "rates": {"about": "By transition-state theory, at kT/h over the highest in free energy of the top and the two sides, with no tunnelling, diffusion or count of equivalent paths. Where two fragments meet, a constant is per site, and is to be multiplied by both coverages. The adsorbate's atoms vibrate harmonically on a rigid slab, with imaginary modes and those under 50 cm⁻¹ raised to that, which understates the entropy of what is loosely bound.", "°C": [200, 300, 400], "forward": {"rev-vdW-DF2_zero_point_change_to_the_top_eV": -0.01, "rev-vdW-DF2_prefactor_over_the_top_at_300_°C_per_s": "4.6e+12", "log10_rate_constant_per_s": {"rev-vdW-DF2": [11.8, 12.0, 12.1], "r²SCAN+rVV10": [11.5, 11.7, 11.9], "optB88-vdW": [11.9, 12.0, 12.1], "RPBE": [11.8, 12.0, 12.1], "range": [0.4, 0.3, 0.2], "range_without_RPBE": [0.4, 0.3, 0.2]}}, "backward": {"rev-vdW-DF2_zero_point_change_to_the_top_eV": 0.01, "rev-vdW-DF2_prefactor_over_the_top_at_300_°C_per_s": "2.6e+11", "log10_rate_constant_per_s": {"rev-vdW-DF2": [10.5, 10.7, 10.8], "r²SCAN+rVV10": [11.1, 11.1, 11.1], "optB88-vdW": [10.4, 10.5, 10.6], "RPBE": [9.0, 9.4, 9.7], "range": [2.1, 1.7, 1.4], "range_without_RPBE": [0.7, 0.6, 0.5]}}, "from_the_gas": {"about": "Of an ideal gas that is trapped at every collision, and then either leaves or takes this step, on 15 sites a nm².", "collisions_per_site_and_s_at_10_Pa": [8400.0, 7600.0, 7000.0], "log10_chance_per_collision": {"rev-vdW-DF2": [0.0, 0.0, 0.0], "r²SCAN+rVV10": [0.0, 0.0, 0.0], "optB88-vdW": [0.0, 0.0, 0.0], "RPBE": [-1.5, -2.1, -2.5], "range": [1.5, 2.1, 2.5], "range_without_RPBE": [0.0, 0.0, 0.0]}}}, "in_rev-vdW-DF2": {"apart": {"Al(CH3)2Cl*": "Al to 4 Al and 1 Ti; C to 1 Al; Cl to 1 Al", "Al(CH3)Cl*": "Al to 4 Al and 1 Ti; Cl to 1 Al", "CH3*": "C to 1 Al"}, "along_the_path": {"before": {"eV_against_the_top_on_the_structures_mesh": -0.03, "parting_Al1–C6_Å": 2.2, "bonded": "Al to 3 Al and 1 Ti; C to 1 Al; Cl to 1 Al"}, "top": {"eV_against_the_top_on_the_structures_mesh": 0.0, "parting_Al1–C6_Å": 2.58, "bonded": "Al to 4 Al and 1 Ti; C to 1 Al; Cl to 1 Al"}, "after": {"eV_against_the_top_on_the_structures_mesh": -0.04, "parting_Al1–C6_Å": 3.2, "bonded": "Al to 4 Al and 1 Ti; C to 1 Al; Cl to 1 Al"}}, "at_the_top": {"bonds_to_the_slab_Å": {"Al1–Al(s)": [2.67, 2.83, 3.02, 3.1], "Al1–Ti(s)": [2.73], "C6–Al(s)": [2.08], "Cl10–Al(s)": [2.36]}, "own_bonds_Å": {"Al1–C2": 1.98, "Al1–Cl10": 2.44}, "bader_charge_e": -1.24, "bader_charges_e": {"Al1": 1.11, "C2": -0.7, "C6": -0.79, "Cl10": -0.88}, "work_function_eV": {"clean": 4.29, "with_it": 4.47}, "d_band_centre_of_the_bonded_atoms_when_clean_eV": 1.13, "largest_move_of_a_slab_atom_Å": 0.3, "wavenumbers_cm-1": "85i 57 76 86 110 133 151 160 181 210 227 257 403 552 608 639 650 650 1166 1174 1386 1386 1395 1406 2911 2921 2977 2991 3005 3017", "structure_Å": "Al1 0.00 0.00 1.50; C2 -1.10 0.39 3.09; H3 -1.86 -0.40 3.24; H4 -1.63 1.35 3.02; H5 -0.47 0.42 4.00; C6 1.84 1.61 2.32; H7 2.85 2.07 2.40; H8 1.12 2.38 2.62; H9 1.84 0.81 3.07; Cl10 1.42 -1.75 2.43; Ti(s) -0.12 -0.11 -1.22; Al(s) -2.25 -1.50 -0.01; Al(s) 1.92 -1.57 0.13; Al(s) -2.27 1.29 -0.02; Al(s) 1.96 1.34 0.26"}}, "run_times": ["a search for a fragment's poses with the learned potential PET-MAD (94 atoms): 450 s on 16 vCPUs (AMD EPYC).", "a search for a step's saddles with the learned potential PET-MAD (94 atoms): 1,045 s on 16 vCPUs (AMD EPYC).", "rev-vdW-DF2 search for a saddle and its ends in our DFT code, with the learned potential PET-MAD choosing the steps, 2 runs (94 atoms): 249 to 671 s each on 16 vCPUs (AMD EPYC, Intel Xeon).", "rev-vdW-DF2 relaxation of a slab in our DFT code (84 atoms): 24 s on 16 vCPUs (AMD EPYC).", "rev-vdW-DF2 single point on a slab in our DFT code, with a search for lower electronic states, 3 runs (84 to 94 atoms): 22 to 323 s each on 16 vCPUs (AMD EPYC).", "r²SCAN+rVV10 single point on a slab in our DFT code, with a search for lower electronic states, 2 runs (84 to 94 atoms): 85 to 122 s each on 16 vCPUs (AMD EPYC).", "optB88-vdW single point on a slab in our DFT code, with a search for lower electronic states, 2 runs (84 to 94 atoms): 35 to 87 s each on 16 vCPUs (AMD EPYC, Intel Xeon).", "RPBE single point on a slab in our DFT code, with a search for lower electronic states, 2 runs (84 to 94 atoms): 26 to 156 s each on 16 vCPUs (AMD EPYC, Intel Xeon).", "searches for saddles and their ends with a learned potential, and not DFT (94 atoms): 37 s on one shared H100.", "rev-vdW-DF2 force constants of an adsorbate by finite differences in our DFT code, 2 runs (94 atoms): 593 to 692 s each on 16 vCPUs (AMD EPYC, Intel Xeon)."]}